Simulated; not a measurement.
{"formula": "C10H16CoO10", "space_group": "P-1", "property": "lattice thermal conductivity", "of": {"temperature_K": 600}, "method": {"name": "the phonons' Boltzmann equation with three-phonon, four-phonon and isotope scattering but none by spins, and wave-like tunnelling between branches, on forces from r²SCAN+U+rVV10", "program": "The DFT code, phono3py 4.13 and FourPhonon 1.3, with our own scripts for the force constants", "known_error": "In our tests near 300 K, some in PBEsol, crystals that were too anharmonic for this method or had imaginary modes came out at 0.3 to 4 times the measured value."}, "notes": ["The forces are those of the ferromagnetic state that was calculated, at 0 K. Heat that the spins carry is left out, and so is their scattering of phonons. That scattering would lower the lattice's part, above all where the spins are disordered. In our test at 300 K, MnF₂, MnO and MnTe, and NiO and Fe₂O₃ with a U, came out at 0.7 to 1.4 times their measured conductivities, but Cr₂O₃ at 3.4 times.", "An element's sites are numbered in the order in which the structure lists them.", "Wavevectors q are in the reciprocal axes of the conventional cell.", "The remaining notes are on the crystal's structure and ground state.", "In our tests on oxides, the gap in r²SCAN with a U missed measured ones by 0.5 eV on average, and was about as often too wide as too narrow.", "r²SCAN+U+rVV10 can choose the wrong magnetic order, or give one to a crystal that really has none."], "caution": "Some of these results are doubtful; see the notes after them.", "structure": {"cell": {"a": 4.816, "b": 5.573, "c": 11.721, "alpha": 93.82, "beta": 93.57, "gamma": 95.48}, "sites": [["Co", "1a", 0, 0, 0], ["H", "2i", 0.0329, 0.7011, 0.6459], ["H", "2i", 0.1594, 0.6915, 0.842], ["H", "2i", 0.2137, 0.366, 0.9232], ["H", "2i", 0.2794, 0.7268, 0.3897], ["H", "2i", 0.3344, 0.3673, 0.5108], ["H", "2i", 0.3951, 0.916, 0.849], ["H", "2i", 0.4528, 0.2943, 0.0132], ["H", "2i", 0.4963, 0.5691, 0.2988], ["C", "2i", 0.018, 0.8324, 0.5819], ["C", "2i", 0.1903, 0.2054, 0.5066], ["C", "2i", 0.1875, 0.7521, 0.2109], ["C", "2i", 0.2096, 0.0376, 0.5893], ["C", "2i", 0.3945, 0.7362, 0.3122], ["O", "2i", 0.0301, 0.3926, 0.7954], ["O", "2i", 0.2628, 0.8206, 0.8926], ["O", "2i", 0.2489, 0.9081, 0.1408], ["O", "2i", 0.2556, 0.3192, 1.0019], ["O", "2i", 0.4059, 0.0589, 0.6792]], "relaxed_in": "r²SCAN+U+rVV10 (U = 2.3 eV on Co)", "starting_structure": "a measured one from the Crystallography Open Database"}, "values": {"conductivity_W_per_m_K": null}, "ground_state": {"method": "r²SCAN+U+rVV10", "program": "dft", "energy_above_hull_meV_per_atom": 147, "magnetic_order": "ferromagnetic", "kind_of_order_is_decided_in_this_method": false}, "notes_on_the_results": {"notes": ["Those differ slightly, which adds to the error of any difference between the runs, and can by itself fail a check.", "The conductivity isn't settled, since the calculation gives its phonons a mean width of 41.4% of their frequencies, counting none as over 100%, which is too wide for the method, whose limit is 8%. That width may be the method's error, since the crystal has stiff bonds, with phonons up to 3594 cm⁻¹, and where such bonds swing, as in a molecular ion, this method can overstate four-phonon scattering. Without four-phonon scattering, whose calculated rates are unsure once they are so high, the mean width would be 7.6%. The fitted force constants give no imaginary phonon.", "Much of the heat would pass by tunnelling between modes, which this method overestimates in a crystal of weakly bound layers, chains or molecules. The solution itself came to 2.44 W/(m K), as a mean over directions. That and the figures below may be far off, and count as no values. In our tests, crystals that were too anharmonic mostly came out at 0.4 to 0.9 times their measured conductivities, but CuI at 4 times. The force constants were fitted to the forces in 142 randomly displaced supercells, with Born charges found by perturbation theory with PBEsol+U, on the crystal as relaxed in that, with a U of 3.32 eV on Co.", "By direction, the solution came to 2.41 W/(m K) along a, 2.26 along b and 2.54 along c, and its principal values are 1.44, 2.85 and 3.03. The lowest lies 49° from b. The lowest isn't settled, since much of it is tunnelling between modes, which this method overestimates across weakly bound layers or chains. The middle principal value, 2.85, may be too high, since 96% of it is tunnelling between modes, which this method overestimates across weakly bound chains or molecules.", "The heat capacity is 3.17 MJ/(m³ K). In displacements as large as classical thermal motion's, the cubic forces are 20% of the harmonic ones. The strongest bonds set that figure, which says little of a loosely held atom. Over all the modes, most of which carry little heat, the phonons' widths are on average 41.4% of their frequencies, and would be 7.6% without four-phonon scattering. Four-phonon collisions make 60% of the scattering of those that carry the heat.", "Half of the heat is carried by phonons below 54 cm⁻¹, and nine tenths below 331, in a spectrum that reaches 3594 and whose widest gap runs from 1647 to 2980. Half is carried by free paths of over 0.93 nm, in modes that hold 1.1% of the heat capacity. Half is carried by phonons that are faster than 2.3 km/s, and half by those that live longer than 0.43 ps. These medians follow whichever modes still carry the heat, so more scattering can raise them.", "By frequency, in steps of 50 cm⁻¹ from zero, the shares of the heat are 47, 24, 9, 3, 2, 2, 6 and 2%, with 5% above 400. By branch, counted from the lowest at each wavevector, the first 6 carry 23, 22, 14, 8, 4 and 2%, and the other 105 together 28%.", "These are the 8 modes with the largest shares of the heat on this mesh of 147 wavevectors, each with its number of equivalent wavevectors, its frequency, speed and lifetime, and their joint share: branch 2 at q = (0, 0, 1/3), ×2, 25 cm⁻¹, 2.6 km/s, 2.6 ps, 4.1%; branch 3 at q = (0, 1/7, 0), ×2, 37 cm⁻¹, 4.5 km/s, 1.0 ps, 3.8%; branch 2 at q = (−1/7, 1/7, 1/3), ×2, 24 cm⁻¹, 2.3 km/s, 2.7 ps, 2.3%; branch 1 at q = (1/7, −1/7, 0), ×2, 27 cm⁻¹, 2.7 km/s, 1.7 ps, 2.3%; branch 2 at q = (1/7, 0, 0), ×2, 30 cm⁻¹, 3.3 km/s, 0.89 ps, 2.1%; branch 3 at q = (1/7, −1/7, 0), ×2, 53 cm⁻¹, 3.9 km/s, 0.60 ps, 1.7%; branch 2 at q = (1/7, 0, −1/3), ×2, 29 cm⁻¹, 2.6 km/s, 1.2 ps, 1.6%; branch 1 at q = (0, 0, 1/3), ×2, 18 cm⁻¹, 2.0 km/s, 1.8 ps, 1.6%. The modes nearest Γ also stand for the longer waves that the mesh misses, so their shares, and those of the lowest frequencies, depend on the mesh. The four-phonon rates are sampled at random, so the lifetime and share of a mode that is scattered mostly that way can be far off.", "It would be 15% higher without four-phonon scattering, the same with one isotope of each element, and the same by relaxation times, which treat every collision as resisting the flow. Tunnelling between modes gives 93% of it, or 2.3 W/(m K), which is left out of the shares of the heat above. In grains of 100 nm, whose walls scatter every phonon, it is 2.44 W/(m K), or 100% as much. That includes 2.3 W/(m K) of tunnelling, which was calculated again with the walls' scattering added to the modes' widths. Of the heat in those grains, tunnelling aside, half is carried below 54 cm⁻¹ and nine tenths below 331, and the lowest three branches carry 57%. Tunnelling isn't calculated again for the mean values without four-phonon scattering and with one isotope of each element, but is held at 2.3 W/(m K).", "By the fitted force constants, the lowest optical mode at Γ is 54 cm⁻¹, with 41% of its kinetic energy on C (13% on C2 and 13% on C1), 35% on O (11% on O5) and 19% on Co; and the lowest mode of the waves that double the cell, at q = (0, 0, 1/2), is 24 cm⁻¹, moving the atoms mostly along b, with 55% of its kinetic energy on O (14% on O3 and 14% on O4), 29% on Co and 12% on C. Under 40 cm⁻¹ the fit can be off by tens of cm⁻¹, and can hide a weak instability. A mode can be low because its atoms are heavy, so these shares needn't show which atom is held most loosely.", "At 600 K its phonons are strongly damped. Heat then also shifts their frequencies, which is left out, and can change the value by a third or more. The widths and the four-phonon share may be too high, and the conductivity too low, since the crystal has stiff bonds, with phonons up to 3594 cm⁻¹, and where such bonds swing, as in a molecular ion, this method can overstate four-phonon scattering. Hydrogen's zero-point motion is large, and its effect on the force constants is left out. In our test, r²SCAN gave LiH 1.5 times its measured conductivity, and NaH 3 times a pressed pellet's.", "In its harmonic spectrum, by frozen waves, a mode at Γ or on the zone's boundary is too soft, beside the calculation's noise, to be sure of its frequency or that it's real.", "The remaining notes are on the crystal's structure and ground state.", "Its volume ends 6% smaller than in the measured structure from which it began. The calculation leaves out thermal and zero-point expansion.", "The lowest calculated mixture of competing phases rests on the fitted energy of Co, with which that metal's compounds are usually off by 0.1 eV for each of its atoms, and seldom by over 0.3. Alloys and other metal-rich compounds of Co are left out in r²SCAN+U+rVV10, and one of them might lower the mixture.", "The magnetic order is undecided, since the lowest states are too close to rank with confidence."]}, "run_times": {"this_property": ["Drawing of randomly displaced supercells: 8 s on 4 vCPUs (Intel Xeon).", "r²SCAN+U+rVV10 single point, 144 runs (spin-polarised): from 12 s (111 atoms, 4 k-points) to 5.1 min (185 atoms, 3 k-points) on 16 vCPUs, summing to 3.3 h.", "r²SCAN+U+rVV10 single point, 2 runs (3 k-points, spin-polarised): 4.7 min (111 atoms) and 8.1 min (148 atoms) on 16 vCPUs (AMD EPYC).", "PBEsol+U single point, 2 runs (37 atoms, 32 k-points, spin-polarised): 9 to 15 s each on 16 vCPUs.", "PBEsol+U search for the lowest filling of the orbitals (37 atoms, 9 k-points, spin-polarised, light settings): 3.0 min on 4 vCPUs (Intel Xeon).", "PBEsol+U relaxation, 3 runs (37 atoms, spin-polarised): from 15 s (30 k-points, 2 steps) to 2.3 min (32 k-points, 19 steps) on 16 vCPUs (Intel Xeon), summing to 3.2 min.", "PBEsol+U single point with band energies, 3 runs (37 atoms, 144 k-points, spin-polarised): from 18 s (bands at 15 k-points) to 59 s (bands at 131 k-points) on 16 vCPUs, summing to 1.7 min.", "PBEsol+U DFPT permittivity and Born charges with their ground state (37 atoms, 48 k-points, further k-points of its own for the field's response, spin-polarised): 5.7 min on 16 vCPUs (Intel Xeon).", "phono3py and FourPhonon, phonon Boltzmann transport with three-phonon scattering and randomly sampled four-phonon processes, after a fit of force constants to given forces (37 atoms, 147 three-phonon q-points): 43 min on 32 vCPUs (Intel Xeon).", "Together these used 83 vCPU-hours."]}}